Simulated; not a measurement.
{"formula": "ZrTa4Nb", "space_group": "P-3m1", "property": "orbital make-up of the electronic states", "method": {"name": "r²SCAN, with Löwdin's projections of the states", "program": "our DFT code", "known_error": "In our tests on 61 crystals, our DFT code and VASP agreed within 0.05 eV on a centre and 1 point on a share nine times in ten, but another choice of orbitals often changes a share by 10 to 60% of itself, and typically moves a centre by 0.1 eV, or by 0.3 for an early metal's d and 0.7 for a metal's p."}, "notes": ["Our DFT code projects the states on free atoms' orbitals, made orthogonal by Löwdin's method, and our own script averages over energy, so counts and shares are approximate.", "A shell's centre is the mean energy of the middle 80% of its filled states, over all its element's atoms, and its marks are the means around their 10% and 90% points. Its count includes its share of the bonds, so a formally empty shell has one too.", "Energies are from the Fermi level, and states are counted down to −17 eV. A shell may have gaps between its marks, so its centre is a mean and needn't be a level. Weight in a distant band can pull a mark far out, and the centre too.", "Densities of states are of both spins, and are converged to about 5%, except beside narrow peaks and in dips. Those at the Fermi level are averaged over about 0.1 eV, so beside a steep edge they take in its tail.", "The rest of the states lies in shells that aren't named, such as most elements' outer s, or in no orbital, as between the atoms. Most metals' empty p shells aren't projected on, so their neighbours' counts and shares take in part of that weight.", "These states are calculated without spin–orbit coupling, which would split Ta 5d."], "values": {"filled_shells": {"Zr 4d": {"electrons_per_atom": 3.2, "centre_eV": -1.67, "lower_mark_eV": -3.7, "upper_mark_eV": -0.3}, "Ta 5d": {"electrons_per_atom": 4.0, "centre_eV": -1.59, "lower_mark_eV": -3.4, "upper_mark_eV": -0.3}, "Nb 4d": {"electrons_per_atom": 4.3, "centre_eV": -1.6, "lower_mark_eV": -3.6, "upper_mark_eV": -0.3}}, "states_at_the_fermi_level_per_eV_per_atom": 1.41, "mean_states_per_eV_per_atom_in_ranges_from_the_fermi_level": {"−1.5 to 0 eV": 1.62, "−0.3 to 0 eV": 1.67, "0 to 0.3 eV": 1.24, "0 to 1.5 eV": 0.7}, "shares_at_the_fermi_level_percent": {"Ta 5d": 55, "Zr 4d": 15, "Nb 4d": 14, "the rest": 16}, "states_at_the_fermi_level_per_eV_per_atom_of_its_element": {"Zr 4d": 1.22, "Ta 5d": 1.17, "Nb 4d": 1.2}}, "structure": {"cell": {"a": 4.733, "c": 5.778}, "sites": [["Zr", "1a", 0, 0, 0], ["Ta", "2d", "1/3", "2/3", 0.1642], ["Ta", "2d", "1/3", "2/3", 0.6606], ["Nb", "1b", 0, 0, 0.5]], "relaxed_in": "r²SCAN", "starting_structure": "a calculated one from the Alexandria database"}, "ground_state": {"method": "r²SCAN", "program": "our DFT code", "energy_above_hull_meV_per_atom": 98, "magnetic_order": "none"}, "notes_on_the_results": {"notes": ["Within 1.5 eV of the Fermi level the density of states, per eV and atom and averaged over about 0.1 eV, is highest (2.21) at −1.35 eV. It stays above half of that from −1.53 to +0.28 eV, which reaches beyond those 1.5 eV. Within 1.5 eV of the Fermi level it is lowest (0.30) at +1.35 eV."]}, "run_times": {"this_property": ["Our DFT code, r²SCAN single point with density of states (6 atoms, 486 k-points, 3,072-point k-mesh for the density of states): 11 s on 16 vCPUs (AMD EPYC)."]}}